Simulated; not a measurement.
{"formula": "Fe2Ni5", "space_group": "C2/c", "property": "relaxed structure and formation energy", "method": {"name": "r²SCAN", "program": "dft", "known_error": "On magnetic metals in our tests, it missed measured formation enthalpies by 0.08 eV per atom and volumes by 2% on average. Its competing phases and elements may have used one too. Put on one zero, their energies agreed within 0.13 meV per atom in nine of ten, but about one magnetic run in fifty ended in another state."}, "notes": ["A learned potential took the relaxation's first steps, and DFT finished it. No distortion of lower symmetry was looked for, except any that an order of spins or orbitals brings, so the crystal may be unstable against one.", "The hull is built from a list of measured and predicted phases of these elements, in the same method. Most of those were relaxed by a learned potential and then loosely by DFT, which in a few left the potential's cell as it was.", "In our tests the cohesive energies of 22 transition metals missed by 0.4 eV per atom on average, and a compound carries its elements' errors in proportion.", "The states at the Fermi level are averaged over about 0.1 eV.", "A label such as Ni1 counts that element's sites, in the structure's order.", "The formation energy is relative to ferromagnetic bcc Fe and ferromagnetic fcc Ni.", "Our list of phases has no other structure of this formula, so none was compared.", "r²SCAN puts the magnetic metals Cr, Fe and Co too low in energy beside many of their compounds, so one that has been made can seem unstable, most of all where that element is among its competing phases. In our tests, the formation energies of CoSb, Co₂P, Zr₂Co, HfCo₂, FeGe, FeSi and Cr₃Si lay about 0.1 to 0.2 eV per atom above measured ones, but those of Pt's alloys with Cr or Fe (CrPt₃, FePt, FePt₃ and Fe₃Pt) lay about as far below.", "r²SCAN can give a metal moments that are too large, or that the real one lacks, and can choose the wrong order."], "structure": {"cell": {"a": 11.104, "b": 4.288, "c": 6.444, "beta": 93.59}, "sites": [["Fe", "8f", 0.0763, 0.1754, 0.1067], ["Ni", "4e", 0, 0.6737, 0.25], ["Ni", "8f", 0.1418, 0.3278, 0.4652], ["Ni", "8f", 0.2137, 0.1703, 0.8203]], "relaxed_in": "r²SCAN", "before_relaxation": {"source": "a calculated one from the Alexandria database", "space_group": "C2/c", "cell": {"a": 11.139, "b": 4.342, "c": 6.467, "beta": 93.28}, "sites": [["Fe", "8f", 0.0747, 0.1703, 0.1065], ["Ni", "4e", 0, 0.6717, 0.25], ["Ni", "8f", 0.1413, 0.3312, 0.4637], ["Ni", "8f", 0.2132, 0.1686, 0.8201]]}}, "values": {"formation_energy_eV_per_atom": -0.052, "energy_above_hull_meV_per_atom": 74, "cohesive_energy_eV_per_atom": 4.71, "band_gap_eV": 0.0, "states_at_fermi_level_per_eV_per_atom": 0.88, "unenhanced_sommerfeld_coefficient_mJ_per_K2_per_mol_of_atoms": 2.07, "density_g_per_cm3": 8.79, "volume_Å3_per_atom": 10.94, "magnetic_order": "ferromagnetic", "kind_of_order_is_decided_in_this_method": true, "net_moment_μB_per_formula_unit": 9.59, "dimensions_of_bonding": 3, "is_polar": false, "nearest_neighbours_Å": {"Fe–Ni": 2.44, "Ni–Ni": 2.47}, "neighbours": {"Fe": "10 Ni at 2.44 to 2.52 Å and 2 Fe at 2.58 and 2.59 Å [anticuboctahedron]", "Ni1": "6 Ni (2 at 2.48, 2 at 2.49 and 2 at 2.52 Å) and 6 Fe (2 at 2.49, 2 at 2.50 and 2 at 2.51 Å) [anticuboctahedron]", "Ni2": "4 Fe (1 at 2.45, 2 at 2.47 and 1 at 2.52 Å) and 8 Ni at 2.47 to 2.52 Å [anticuboctahedron]", "Ni3": "3 Fe (1 at 2.44, 1 at 2.47 and 1 at 2.48 Å) and 9 Ni at 2.47 to 2.52 Å [anticuboctahedron]"}, "lowest_mixture_of_other_formulas": [{"formula": "FeNi3", "space_group": "Pm-3m", "share_of_atoms": 0.857, "formation_energy_eV_per_atom": -0.13, "structure_is_from": "the Materials Project"}, {"formula": "FeNi", "space_group": "P4/mmm", "share_of_atoms": 0.143, "formation_energy_eV_per_atom": -0.105, "structure_is_from": "the Materials Project"}], "energy_above_that_mixture_meV_per_atom": 74}, "notes_on_the_results": {"notes": ["The relaxed crystal is itself among the listed phases, one from Alexandria."]}, "run_times": {"relaxation_and_ground_state": ["The learned potential PET-OMat, first guess at the structure, which DFT may not use (14 atoms): 9 s on 4 vCPUs (AMD EPYC).", "r²SCAN single point (14 atoms, 72 k-points, spin-polarised): 22 s on 4 vCPUs (AMD EPYC).", "r²SCAN single point, 18 runs: from 9 s (14 atoms, 288 k-points, light settings) to 2.5 min (56 atoms, 80 k-points, spin-polarised, light settings) on 16 vCPUs (AMD EPYC), summing to 14 min.", "r²SCAN relaxation, 4 runs (spin-polarised): from 25 s (14 atoms, 288 k-points, 6 steps) to 2.0 min (28 atoms, 135 k-points, 7 steps) on 16 vCPUs (AMD EPYC), summing to 4.2 min.", "r²SCAN single point (14 atoms, 288 k-points, spin-polarised, light settings): 53 s on 16 vCPUs (AMD EPYC).", "r²SCAN single point with band energies, 2 runs (14 atoms, 600 k-points, bands at 198 k-points, spin-polarised): 52 to 64 s each on 16 vCPUs (AMD EPYC).", "Together these used 5.6 vCPU-hours."]}}